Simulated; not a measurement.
{"formula": "InCr2VO6", "space_group": "R3", "property": "Bader charges", "method": {"name": "r²SCAN+U (U = 1 eV on Cr and 1 eV on V), with Bader's analysis of the density", "program": "our DFT code", "known_error": "In our tests on over 100 crystals, our DFT code's and VASP's mean charges of an element differed by 0.01 e in the median, and by about 0.3 e at most, in perchlorates, where our DFT code's match a calculation with all the electrons."}, "notes": ["A Bader charge is not an oxidation state: in a salt it's usually smaller, and in an alloy it also counts how the atoms share the space.", "Our own script averages the atoms' charges, and gives any maximum of the density on a bond between two like atoms of a non-metal or metalloid to those atoms.", "The remaining notes are on the crystal's structure and ground state.", "In our tests on oxides, the gap in r²SCAN with a U missed measured ones by 0.5 eV on average, and was about as often too wide as too narrow.", "r²SCAN+U can choose the wrong magnetic order, or give one to a crystal that really has none."], "structure": {"cell": {"a": 5.143, "c": 13.78}, "sites": [["In", "3a", 0, 0, 0], ["Cr", "3a", 0, 0, 0.2084], ["Cr", "3a", 0, 0, 0.7143], ["V", "3a", 0, 0, 0.5104], ["O", "9b", 0.0306, 0.3488, 0.7843], ["O", "9b", 0.0584, 0.6983, 0.2796]], "relaxed_in": "r²SCAN+U (U = 1 eV on Cr and 1 eV on V)", "starting_structure": "a calculated one from the Alexandria database"}, "values": {"mean_charges_e": {"In": 1.96, "Cr": 1.87, "V": 1.96, "O": -1.28}, "mean_basin_volumes_Å3": {"In": 11.5, "Cr": 7.8, "V": 8.1, "O": 11.7}}, "ground_state": {"method": "r²SCAN+U", "program": "our DFT code", "energy_above_hull_meV_per_atom": 40, "magnetic_order": "antiferromagnetic"}, "run_times": {"this_property": ["Our DFT code, r²SCAN+U single point with Bader charges (20 atoms, 196 k-points, spin-polarised): 30 s on 16 vCPUs (AMD EPYC)."]}}